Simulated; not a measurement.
{"formula": "EuAtBr", "space_group": "Pnma", "property": "electric field gradients and quadrupole couplings", "method": {"name": "r²SCAN+rVV10", "program": "dft", "known_error": "In our tests on 74 crystals, none a known magnet or with a U, 83 quadrupole couplings lay typically 10% from the measured ones, but small ones can be far off, and in four salts with nearly degenerate d orbitals Fe's Mössbauer splittings were mostly 1.6 to 3 times too large."}, "notes": ["The gradients are for atoms at rest. Vzz is the tensor's principal value of largest size. A coupling is the size of eQVzz/h, for the isotope's tabulated quadrupole moment Q (Stone, IAEA, INDC(NDS)-0833, 2021).", "Spin–orbit coupling is left out, which can move the gradients at and beside Eu and At. In our tests it moved some heavy elements' by next to nothing, and Bi's in Bi₂Se₃ by over half.", "We haven't compared a gradient at Eu with measurement, so the known error doesn't cover it.", "We haven't compared a gradient at At with measurement, so the known error doesn't cover it.", "The gradients are those of the magnetic state, whose order, uneven filling of the orbitals or slight distortion can give a site a gradient or an asymmetry that the structure's symmetry forbids. Where it makes a site's atoms differ, the largest is given. An NQR line leaves out the hyperfine field of that order, which would split it.", "The remaining notes are on the crystal's structure and ground state.", "Rough estimates, from structures that learned potentials relaxed, put some other structures of this formula higher, and DFT didn't calculate them.", "Nearly all the compounds of At from which the hull is built are copies of like elements' compounds, so a missing competing phase is likelier than usual.", "r²SCAN can make the volume of a compound of divalent Eu 5% too small. Spin–orbit coupling, left out unless a result names it, is strong in At. In our r²SCAN tests it raised four astatides' formation energies by 0.2 eV per At atom, lowered KAtF₄'s by as much, and narrowed the astatides' gaps by up to 0.9 eV.", "r²SCAN puts europium's filled 4f states too high, so the real gap may be much wider than r²SCAN's.", "The ground state's two gaps alone don't show whether spin–orbit coupling has inverted the bands.", "With spin–orbit coupling a gap in r²SCAN+rVV10 is usually too narrow, unless the bands are inverted, so it needn't be nearer the real one than the gap without.", "r²SCAN+rVV10 can choose the wrong magnetic order, or give one to a crystal that really has none."], "structure": {"cell": {"a": 8.484, "b": 4.818, "c": 9.801}, "sites": [["Eu", "4c", 0.22, 0.25, 0.1274], ["At", "4c", 0.4736, 0.25, 0.8331], ["Br", "4c", 0.3555, 0.25, 0.4357]], "relaxed_in": "r²SCAN+rVV10", "starting_structure": "a guess, made by putting other elements into another crystal's structure, with its cell estimated from like compounds, by learned potentials and a fit to DFT's volumes"}, "values": {"sites": {"Eu": {"Vzz_1e21_V_per_m2": 3.1, "asymmetry": 0.64, "isotope": "151Eu", "quadrupole_coupling_size_MHz": 67.7, "highest_NQR_line_MHz": 19.0}, "At": {"Vzz_1e21_V_per_m2": -18.7, "asymmetry": 0.05}, "Br": {"Vzz_1e21_V_per_m2": 4.47, "asymmetry": 0.3, "Vzz_axis": "at 51° to its shortest bond (to Eu)", "isotope": "79Br", "quadrupole_coupling_size_MHz": 33.4, "highest_NQR_line_MHz": 16.9}}}, "ground_state": {"method": "r²SCAN+rVV10", "program": "dft", "energy_above_hull_meV_per_atom": 0, "magnetic_order": "ferromagnetic"}, "notes_on_the_results": {"notes": ["By Löwdin's projections, Br's p orbital along the axis of Vzz holds 1.78 electrons, and the two across it 1.81 each on average. These counts move charge from anions to cations, so they compare only between sites with like neighbours, and to about 0.03 electron. In our tests an imbalance of under 0.2 electron followed the gradient poorly."]}, "run_times": {"this_property": ["r²SCAN+rVV10 single point with electric field gradients (12 atoms, 112 k-points, spin-polarised): 52 s on 16 vCPUs (Intel Xeon).", "r²SCAN+rVV10 single point (12 atoms, 112 k-points, spin-polarised): 57 s on 16 vCPUs (Intel Xeon).", "Together these used 29 vCPU-minutes."]}}